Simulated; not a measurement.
{"formula": "Ti8Zn", "space_group": "I4/mmm", "property": "orbital make-up of the electronic states", "method": {"name": "r²SCAN, with Löwdin's projections of the states", "program": "our DFT code", "known_error": "In our tests on 61 crystals, our DFT code and VASP agreed within 0.05 eV on a centre and 1 point on a share nine times in ten, but another choice of orbitals often changes a share by 10 to 60% of itself, and typically moves a centre by 0.1 eV, or by 0.3 for an early metal's d and 0.7 for a metal's p."}, "notes": ["Our DFT code projects the states on free atoms' orbitals, made orthogonal by Löwdin's method, and our own script averages over energy, so counts and shares are approximate.", "A shell's centre is the mean energy of the middle 80% of its filled states, over all its element's atoms, and its marks are the means around their 10% and 90% points. Its count includes its share of the bonds, so a formally empty shell has one too.", "In our tests against measurement (in arXiv:1505.05245 and arXiv:2007.11150), r²SCAN put the d states of Zn and Cd 1.6 to 3.2 eV too high.", "Energies are from the Fermi level, and states are counted down to −17 eV. A shell may have gaps between its marks, so its centre is a mean and needn't be a level. Weight in a distant band can pull a mark far out, and the centre too.", "Densities of states are of both spins, and are converged to about 5%, except beside narrow peaks and in dips. Those at the Fermi level are averaged over about 0.1 eV, so beside a steep edge they take in its tail.", "The rest of the states lies in shells that aren't named, such as most elements' outer s, or in no orbital, as between the atoms. Most metals' empty p shells aren't projected on, so their neighbours' counts and shares take in part of that weight."], "caution": "The crystal's structure or ground state is in some doubt; see the notes after the results.", "values": {"filled_shells": {"Ti 3d": {"electrons_per_atom": 3.0, "centre_eV": -1.18, "lower_mark_eV": -2.6, "upper_mark_eV": -0.3}, "Zn 3d": {"electrons_per_atom": 9.9, "centre_eV": -6.96, "lower_mark_eV": -7.0, "upper_mark_eV": -6.9}}, "states_at_the_fermi_level_per_eV_per_atom": 0.78, "mean_states_per_eV_per_atom_in_ranges_from_the_fermi_level": {"−1.5 to 0 eV": 1.35, "−0.3 to 0 eV": 1.2, "0 to 0.3 eV": 1.1, "0 to 1.5 eV": 1.26}, "shares_at_the_fermi_level_percent": {"Ti 3d": 84, "the rest": 16}, "states_at_the_fermi_level_per_eV_per_atom_of_its_element": {"Ti 3d": 0.73, "Zn 3d": 0.01}}, "structure": {"cell": {"a": 8.702, "c": 4.034}, "sites": [["Ti", "8h", 0.3337, 0.3337, 0], ["Ti", "8i", 0.3355, 0, 0], ["Zn", "2a", 0, 0, 0]], "relaxed_in": "r²SCAN", "starting_structure": "a calculated one from the Alexandria database"}, "ground_state": {"method": "r²SCAN", "program": "our DFT code", "energy_above_hull_meV_per_atom": 53, "magnetic_order": "antiferromagnetic"}, "notes_on_the_results": {"notes": ["Within 1.5 eV of the Fermi level the density of states, per eV and atom and averaged over about 0.1 eV, is highest (1.71) at +0.85 eV. Within 1.5 eV of the Fermi level it is lowest (0.78) at the Fermi level.", "The remaining notes are on the crystal's structure and ground state.", "DFT often gives a metal weak moments that the real one lacks, so this one's may not be real."]}, "run_times": {"this_property": ["Our DFT code, r²SCAN single point with density of states (9 atoms, 10×10×10 k-mesh, 18×18×18 k-mesh for the density of states, spin-polarised): 4.0 min on 16 vCPUs (AMD EPYC)."]}}